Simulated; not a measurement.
{"formula": "Ti2FeAl3", "space_group": "P6_3/mmc", "property": "altermagnetism and spin splitting", "method": {"name": "r²SCAN", "program": "dft", "known_error": "Its classing of a given order agreed with a second analysis for all 137 antiferromagnets in our tests, so it is as sure as the calculated order and structure."}, "notes": ["The remaining notes are on the crystal's structure and ground state.", "r²SCAN puts the magnetic metals Cr, Fe and Co too low in energy beside many of their compounds, so one that has been made can seem unstable, most of all where that element is among its competing phases.", "A non-collinear magnetic order, of which none was calculated, may be lower.", "r²SCAN can give a metal moments that are too large, or that the real one lacks, and can choose the wrong order."], "caution": "The crystal's structure or ground state is in some doubt; see the notes after the results.", "values": {"is_altermagnet": false, "largest_spin_moment_within_a_sphere_μB": 2.32, "best_other_order_less_best_altermagnet_meV_per_magnetic_atom": -28}, "structure": {"cell": {"a": 5.073, "c": 8.097}, "sites": [["Ti", "4f", "1/3", "2/3", 0.0587], ["Fe", "2a", 0, 0, 0], ["Al", "6h", 0.8324, 0.6648, 0.25]], "relaxed_in": "r²SCAN", "starting_structure": "a calculated one from the Alexandria database"}, "ground_state": {"method": "r²SCAN", "program": "dft", "energy_above_hull_meV_per_atom": 45, "magnetic_order": "antiferromagnetic"}, "notes_on_the_results": {"notes": ["In the calculated order, spins are opposed in all of the Fe–Fe pairs at 4.05 Å and in 2/3 at 5.07 Å. The real crystal's pattern can be another.", "It isn't an altermagnet, since a translation takes one spin's atoms to the other's, which makes the two spins' bands the same at every k-point. Of the orders that were searched, the best altermagnet lies 28 meV per Fe higher. That compares the best order of each sort on the structure and k-points of the search's rougher runs, and so leaves out what each gains by relaxing.", "The remaining notes are on the crystal's structure and ground state.", "In its magnetic order, a distortion strains the crystal by up to 0.3% and shifts atoms by up to 0.02 Å, which is averaged out in the structure that is given."]}}